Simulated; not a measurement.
{"formula": "Sc5BiSb4", "space_group": "Immm", "property": "relaxed structure and formation energy", "method": {"name": "r²SCAN+rVV10", "program": "dft"}, "notes": ["A learned potential took the relaxation's first steps, and DFT finished it. No distortion of lower symmetry was looked for, except any that an order of spins or orbitals brings, so the crystal may be unstable against one.", "The values with spin–orbit coupling rest on a further run, with no atom moved. All the others leave it out.", "The hull is built from a list of measured and predicted phases of these elements, in the same method. Most of those were relaxed by a learned potential and then loosely by DFT, which in a few left the potential's cell as it was.", "In our tests the cohesive energies of 22 transition metals missed by 0.4 eV per atom on average, and a compound carries its elements' errors in proportion.", "Without spin–orbit coupling, which lowers free atoms of Tl, Pb, Bi and Po, the cohesive energy is too high.", "The states at the Fermi level are averaged over about 0.1 eV.", "A label such as Sc1 counts that element's sites, in the structure's order.", "The formation energy is relative to hcp Sc (ferromagnetic in r²SCAN+rVV10, unlike the real metal; the moments lower that metal by about 40 meV per Sc atom), rhombohedral Bi and rhombohedral Sb.", "Our list of phases has no other structure of this formula, so none was compared."], "values": {"formation_energy_eV_per_atom": -1.075, "energy_above_hull_meV_per_atom": 4, "cohesive_energy_eV_per_atom": 4.56, "band_gap_eV": 0.0, "states_at_fermi_level_per_eV_per_atom": 0.15, "unenhanced_sommerfeld_coefficient_mJ_per_K2_per_mol_of_atoms": 0.35, "density_g_per_cm3": 6.0, "volume_Å3_per_atom": 25.47, "magnetic_order": "none", "formation_energy_with_spin_orbit_eV_per_atom": -1.073, "band_gap_with_spin_orbit_eV": 0.0, "states_at_fermi_level_with_spin_orbit_per_eV_per_atom": 0.15, "dimensions_of_bonding": 3, "is_polar": false, "nearest_neighbours_Å": {"Sc–Sb": 2.92, "Sc–Bi": 2.94}, "neighbours": {"Sc1": "4 Sb at 2.94 Å and 2 Bi at 2.94 Å", "Sc2": "6 Sb (4 at 2.93 and 2 at 2.94 Å) [octahedron]", "Sc3": "4 Sb (2 at 2.92 and 2 at 2.94 Å) and 2 Bi at 2.98 Å", "Bi": "6 Sc (2 at 2.94 and 4 at 2.98 Å) [octahedron]", "Sb1": "6 Sc (2 at 2.93 and 4 at 2.94 Å) [octahedron]", "Sb2": "6 Sc (2 at 2.92, 2 at 2.93 and 2 at 2.94 Å) [octahedron]"}, "lowest_mixture_of_other_formulas": [{"formula": "ScSb", "space_group": "Fm-3m", "share_of_atoms": 0.6, "formation_energy_eV_per_atom": -1.13, "structure_is_from": "the Materials Project"}, {"formula": "Sc2BiSb", "space_group": "P6_3/mmc", "share_of_atoms": 0.4, "formation_energy_eV_per_atom": -1.001, "structure_is_by_analogy": true}], "energy_above_that_mixture_meV_per_atom": 4}, "structure": {"cell": {"a": 4.162, "b": 5.887, "c": 20.79}, "sites": [["Sc", "2a", 0, 0, 0], ["Sc", "4i", 0, 0, 0.1994], ["Sc", "4i", 0, 0, 0.3973], ["Bi", "2d", 0.5, 0, 0.5], ["Sb", "4j", 0.5, 0, 0.0999], ["Sb", "4j", 0.5, 0, 0.2989]], "relaxed_in": "r²SCAN+rVV10", "before_relaxation": {"source": "a calculated one from the Alexandria database", "space_group": "Immm", "cell": {"a": 4.179, "b": 5.914, "c": 20.931}, "sites": [["Sc", "2a", 0, 0, 0], ["Sc", "4i", 0, 0, 0.1992], ["Sc", "4i", 0, 0, 0.3966], ["Bi", "2d", 0.5, 0, 0.5], ["Sb", "4j", 0.5, 0, 0.0998], ["Sb", "4j", 0.5, 0, 0.2986]]}}, "notes_on_the_results": {"notes": ["The relaxed crystal is itself among the listed phases, one from Alexandria.", "No lower state came from starting with parallel spins.", "Its electrons could fill whole bands, but these overlap the next by at least 1.25 eV."], "on_the_method": {"known_error": "On compounds with a large volume per atom in our tests, it missed measured formation enthalpies by 0.06 eV per atom and volumes by 1.7% on average. Its competing phases and elements may have used any of our builds. Put on one zero, their energies agreed within 0.13 meV per atom in nine of ten, but about one magnetic run in fifty ended in another state."}}, "run_times": {"relaxation_and_ground_state": ["The learned potential PET-MAD, first guess at the structure, which DFT may not use (10 atoms): 13 s on 4 vCPUs (AMD EPYC).", "r²SCAN+rVV10 single point, 4 runs (10 atoms): from 11 s (120 k-points, light settings) to 19 s (120 k-points, spin-polarised, light settings) on 4 vCPUs (AMD EPYC), summing to 57 s.", "r²SCAN+rVV10 single point (10 atoms, 336 k-points): 7 s on 16 vCPUs (AMD EPYC).", "r²SCAN+rVV10 relaxation (10 atoms, 200 k-points, 4 steps): 11 s on 16 vCPUs (AMD EPYC).", "r²SCAN+rVV10 single point with band energies (10 atoms, 240 k-points, bands at 185 k-points): 12 s on 16 vCPUs (AMD EPYC).", "r²SCAN+rVV10 single point with density of states (10 atoms, 100 k-points, 800-point k-mesh for the density of states): 13 s on 16 vCPUs (AMD EPYC).", "r²SCAN+rVV10+SOC single point with density of states (10 atoms, 100 k-points, 800-point k-mesh for the density of states): 35 s on 16 vCPUs (AMD EPYC).", "Together these used 25 vCPU-minutes."]}}